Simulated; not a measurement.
{"formula": "CaLa4Ru", "space_group": "P2_1/m", "property": "plasma frequency and Fermi velocity", "method": {"name": "r²SCAN", "program": "The DFT code and BoltzTraP2 26.3.1", "known_error": "In our tests on 28 metals, its plasma frequencies missed the measured ones by 13% in the median and were mostly too high, most of all in the magnets Fe and FeSn, at 1.7 and 2.6 times the measured."}, "notes": ["BoltzTraP2 interpolated the bands from 2765 irreducible k-points. The sums over the Fermi surface are at 300 K, without spin–orbit coupling. The plasma frequency is Drude's, unscreened. All electrons are taken to have one mean free path λ, which isn't calculated. Correlations that make electrons heavier are left out.", "These are the figures of the magnetic order that is given, and can change much with that order."], "caution": "The crystal's structure or ground state is in some doubt; see the notes after the results.", "structure": {"cell": {"a": 6.311, "b": 7.347, "c": 9.479, "beta": 102.75}, "sites": [["Ca", "2e", 0.2014, 0.25, 0.4411], ["La", "2e", 0.1142, 0.25, 0.0522], ["La", "2e", 0.7795, 0.25, 0.684], ["La", "4f", 0.3596, 0.5123, 0.8015], ["Ru", "2e", 0.6753, 0.25, 0.9505]], "relaxed_in": "r²SCAN", "starting_structure": "a calculated one from the Alexandria database"}, "values": {"plasma_frequency_eV": 2.13, "rms_fermi_velocity_1e5_m_per_s": 2.37, "resistivity_times_mean_free_path_1e-16_ohm_m2": 27.5, "lowest_plasma_frequency_eV": 1.85, "highest_plasma_frequency_eV": 2.44, "resistivity_times_mean_free_path_along_best_axis_1e-16_ohm_m2": 22.0, "resistivity_times_mean_free_path_along_worst_axis_1e-16_ohm_m2": 34.5, "spin_polarisation_of_current_percent": -14}, "ground_state": {"method": "r²SCAN", "program": "dft", "energy_above_hull_meV_per_atom": 103, "magnetic_order": "ferromagnetic"}, "notes_on_the_results": {"notes": ["The plasma frequency is 2.44 eV at 14° from the normal to the ab plane, 2.05 at 14° from a and 1.85 along b, with a root mean square of 2.13.", "The resistivity times λ is 22.0 × 10⁻¹⁶ Ω m² at 15° from the normal to the ab plane, 28.8 at 15° from a and 34.5 along b, with a harmonic mean of 27.5.", "The mean plasma frequency is 1.40 eV for the majority spin and 1.60 eV for the minority spin, which add in squares. In these sums the two spins have 0.48 and 0.62 states per eV and atom, with root-mean-square velocities of 2.36 and 2.38 × 10⁵ m/s. With one relaxation time, the current's spin polarisation is 14%, in favour of the minority spin.", "The remaining notes are on the crystal's structure and ground state.", "DFT often gives a metal weak moments that the real one lacks, so this one's may not be real."]}, "run_times": {"this_property": ["r²SCAN single point with band energies, 13 runs (12 atoms, 216 k-points, spin-polarised): from 95 s (bands at 158 k-points) to 6.6 min (bands at 320 k-points) on 16 vCPUs, summing to 37 min.", "BoltzTraP2, band interpolation and Boltzmann transport, 5 runs (12 atoms): from 3 s (20 bands, 63 irreducible k-points) to 54 s (22 bands, 2,765 irreducible k-points) on 4 vCPUs (AMD EPYC), summing to 73 s.", "Together these used 9.9 vCPU-hours."]}}